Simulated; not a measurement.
{"formula": "In2SnTe", "space_group": "I-42d", "property": "dielectric response", "method": {"name": "r²SCAN perturbation theory for the field, and r²SCAN+rVV10 finite displacements for the vibrations, at 0 K", "program": "dft", "known_error": "In our tests against measurements, in r²SCAN, electronic permittivities were typically 5% off (81 crystals)."}, "notes": ["The remaining notes are on the crystal's structure and ground state.", "With spin–orbit coupling a gap in r²SCAN+rVV10 is usually too narrow, so it needn't be nearer the real one than the gap without."], "caution": "Some of these results are doubtful; see the notes after them.", "values": {"static_permittivity": null, "electronic_permittivity": null, "ionic_permittivity": null, "refractive_index": null, "principal_refractive_indices": null, "birefringence": null, "reflectance_below_the_gap": null, "electronic_polarisability_Å3_per_formula_unit": null, "static_permittivity_tensor": null, "electronic_permittivity_tensor": null, "born_charges_e": null, "infrared_active_frequencies_cm-1": null, "permittivity_that_each_adds": null, "other_optical_frequencies_cm-1": null, "highest_polar_longitudinal_frequency_cm-1": null}, "structure": {"cell": {"a": 6.566, "c": 13.314}, "sites": [["In", "8d", 0.2298, 0.25, 0.125], ["Sn", "4a", 0, 0, 0], ["Te", "4b", 0, 0, 0.5]], "relaxed_in": "r²SCAN+rVV10", "starting_structure": "a calculated one from the Alexandria database"}, "ground_state": {"method": "r²SCAN+rVV10", "program": "dft", "energy_above_hull_meV_per_atom": 21, "magnetic_order": "none"}, "notes_on_the_results": {"notes": ["The numbers that follow are only as calculated, and are too unsure to count as results. In r²SCAN+rVV10 the least direct gap is only 0.12 eV, which is too small for us to rely on the response to a field.", "Electronic permittivity ε∞, with the ions held: 15.68 in the plane of a and b and 17.38 along c, with a mean of 16.24. Well below the gap and above the vibrations, the mean gives a refractive index of 4.030, and the birefringence is 0.210, with the higher index for a field along c.", "Born charges in e, as means over directions: In +2.07 (principal values +1.86, +2.08 and +2.29), Sn −0.77, Te −3.37.", "Static permittivity, with the ions free and the cell held: 18.8 in the plane of a and b and 21.4 along c, with a mean of 19.7. Of the 3.46 that the ions add to the mean permittivity, 0.96 comes from the vibration at 124 cm⁻¹ (kinetic energy 54% Te and 46% In), 0.91 from that at 132 cm⁻¹ (64% Te and 35% In) and 0.61 from that at 112 cm⁻¹ (70% Te and 25% Sn). The lowest vibration that adds 0.1 or more is at 54 cm⁻¹ (55% In, 25% Sn and 20% Te), and adds 0.31. The polar vibrations' mean frequency, weighted by what each adds and taken over inverse squares, is 108 cm⁻¹. That leaves out those under 54 cm⁻¹, which together add only 0.04.", "Optical vibrations at Γ, without the longitudinal shift, in cm⁻¹: 33* (×2), 46* (×2), 54*, 55, 112* (×2), 113, 118, 124*, 124, 132* (×2), 153, 165* (×2), 170, 193* (×2), 199*. Those marked * are infrared-active. The lowest optical vibration's kinetic energy is 59% In, 21% Te and 21% Sn, and the highest one's 51% In and 49% Sn. With the field that a long polar wave brings, the highest frequency in any direction is 201 cm⁻¹.", "Spin–orbit coupling closes the gap in r²SCAN+rVV10, so these values, which leave it out, may be far off.", "The remaining notes are on the crystal's structure and ground state.", "In r²SCAN+rVV10, a gap as narrow as this crystal's is often half the real one, or less."]}, "run_times": {"this_property": ["r²SCAN+rVV10 finite-difference Γ-point phonons with their ground state (8 atoms, 147 k-points): 5.0 min on 16 vCPUs (AMD EPYC).", "r²SCAN DFPT permittivity and Born charges with their ground state (8 atoms, 147 k-points, 2,240-point k-mesh for the field's response in a reduced basis): 8.5 min on 16 vCPUs (AMD EPYC).", "Together these used 3.6 vCPU-hours."]}}